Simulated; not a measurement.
{"formula": "NbCo4Ni", "space_group": "F-43m", "property": "Bader charges", "method": {"name": "r²SCAN, with Bader's analysis of the density", "program": "our DFT code", "known_error": "In our tests on over 100 crystals, our DFT code's and VASP's mean charges of an element differed by 0.01 e in the median, and by about 0.3 e at most, in perchlorates, where our DFT code's match a calculation with all the electrons."}, "notes": ["A Bader charge is not an oxidation state: in a salt it's usually smaller, and in an alloy it also counts how the atoms share the space.", "Our own script averages the atoms' charges, and gives any maximum of the density on a bond between two like atoms of a non-metal or metalloid to those atoms.", "Electrons between the atoms, as in an electride, count as an atom's unless the density has a maximum there.", "The remaining notes are on the crystal's structure and ground state.", "r²SCAN puts the magnetic metals Cr, Fe and Co too low in energy beside many of their compounds, so one that has been made can seem unstable, most of all where that element is among its competing phases.", "r²SCAN can give a metal moments that are too large, or that the real one lacks, and can choose the wrong order."], "values": {"mean_charges_e": {"Nb": 1.21, "Co": -0.25, "Ni": -0.22}, "mean_basin_volumes_Å3": {"Nb": 13.4, "Co": 11.5, "Ni": 12.7}}, "structure": {"cell": {"a": 6.603}, "sites": [["Nb", "4a", 0, 0, 0], ["Co", "16e", 0.6249, 0.6249, 0.6249], ["Ni", "4c", 0.25, 0.25, 0.25]], "relaxed_in": "r²SCAN", "starting_structure": "a calculated one from the Alexandria database"}, "ground_state": {"method": "r²SCAN", "program": "our DFT code", "energy_above_hull_meV_per_atom": 80, "magnetic_order": "ferrimagnetic"}, "run_times": {"this_property": ["Our DFT code, r²SCAN single point with Bader charges (6 atoms, 12×12×12 k-mesh, spin-polarised): 74 s on 4 vCPUs (Intel Xeon)."]}}